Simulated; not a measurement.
{"formula": "ZnTa4S8", "space_group": "F-43m", "property": "refractive index and optical absorption", "method": {"name": "r²SCAN by independent particles, moved to HSE06's gap, without excitons, local fields, phonons or spin–orbit coupling", "program": "dft", "known_error": "In our tests on 54 crystals with direct gaps over 1.2 eV, it missed the refractive index measured below the gap by 3% on average, while Abbe numbers were about a quarter too high, and absorption near the edge was often only half the measured."}, "notes": ["The remaining notes are on the crystal's structure and ground state.", "The ground state's two gaps alone don't show whether spin–orbit coupling has inverted the bands."], "caution": "Some of these results are doubtful; see the notes after them.", "structure": {"cell": {"a": 9.991}, "sites": [["Zn", "4a", 0, 0, 0], ["Ta", "16e", 0.3935, 0.3935, 0.3935], ["S", "16e", 0.1344, 0.1344, 0.1344], ["S", "16e", 0.6318, 0.6318, 0.6318]], "relaxed_in": "r²SCAN", "starting_structure": "a calculated one from the Alexandria database"}, "values": {"refractive_index_at_long_wavelengths": 3.52, "electronic_permittivity": 12.4, "refractive_index_at_589_nm": 3.19, "abbe_number": null, "onset_of_direct_absorption_at_1_per_μm_eV": 0.82, "onset_above_band_gap_eV": 0.2, "onset_of_direct_absorption_at_10_per_μm_eV": 1.33, "direct_absorption_at_589_nm_per_μm": 16, "efficiency_of_an_ideal_solar_cell_0.5_μm_thick_by_direct_absorption_percent": 17.8}, "ground_state": {"method": "r²SCAN", "program": "dft", "energy_above_hull_meV_per_atom": 16, "magnetic_order": "none"}, "notes_on_the_results": {"notes": ["Every transition is moved up by 0.34 eV, which makes the least direct gap 0.62 eV, as in HSE06. That is also its band gap.", "The transition across r²SCAN's least direct gap, at X, is weak: its Kane energy 2|p|²/m is 0.02 eV, as a mean over polarisations. That is summed over the 2 transitions within about 0.03 eV of the lowest. The first transition at that point whose mean Kane energy is 1 eV or more lies 2.68 eV higher.", "Up to 8 eV, the mean ε₂, smoothed by 0.1 eV, has 5 peaks, of which the lowest in energy and the most prominent are 12 at 1.5 eV, 8.0 at 2.5 eV, 9.0 at 3.5 eV and 13 at 7.1 eV.", "Light of 589 nm lies above the direct gap, so the index there is the real part of a complex one, which we haven't tested and which can change fast with the wavelength. The index doesn't rise from 656 nm to 486, where it is 3.09 and 3.02, so it has no Abbe number.", "Sunlight (AM1.5G) offers 61.6 mA/cm² above the band gap of 0.62 eV, of which a film 500 nm thick on a mirror, with no reflection at its front, absorbs 55.9. With only the radiative loss of a perfect absorber with that gap, a film's efficiency would be 17.8%. That is as uncertain as the absorption near the edge.", "The shift exceeds the gap that it corrects, so the strength of the absorption near the edge is uncertain.", "The onsets share the error of HSE06's gap. In our tests on 27 semiconductors to which it gave under 1 eV, HSE06 missed the measured gap by 0.2 eV on average.", "The remaining notes are on the crystal's structure and ground state.", "In r²SCAN, a gap as narrow as this crystal's is often half the real one, or less."]}, "run_times": {"this_property": ["HSE06 single point, 2 runs (13 atoms, 4×4×4 k-mesh): 15 to 17 s each on 16 vCPUs (AMD EPYC).", "HSE06 single point with band energies (13 atoms, 4×4×4 k-mesh, bands at 3 k-points): 26 s on 16 vCPUs (AMD EPYC).", "r²SCAN single point with independent-particle optics (13 atoms, 5×5×5 k-mesh, 125 bands, k·p interpolation between the k-points): 37 s on 4 vCPUs (AMD EPYC).", "r²SCAN single point with independent-particle optics (13 atoms, 5×5×5 k-mesh, 1 k-point for the optics, 37 empty bands): 16 s on 4 vCPUs (AMD EPYC).", "Together these used 19 vCPU-minutes."]}}